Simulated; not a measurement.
{"formula": "Ti5NbMn4", "space_group": "P4/mmm", "property": "magnetic ground state among collinear orders", "method": {"name": "r²SCAN", "program": "dft", "known_error": "On metals of V to Ni other than oxides and halides in our tests, it told rightly whether a magnet has a net moment or is an antiferromagnet in 82 of 96, made strong magnets' net moments 14% too large on average, and gave moments to 13 of 22 that have no magnetic order. Its competing phases and elements may have used any of our builds. Put on one zero, their energies agreed within 0.13 meV per atom in nine of ten, but about one magnetic run in fifty ended in another state."}, "notes": ["The moments are spins alone, and a site's is that within a sphere whose radius is about 0.4 of its atom's shortest bond.", "A label such as Ti1 counts that element's sites, in the structure's order.", "Plain r²SCAN's moments in the antiferromagnetic metals that we tested were about right where the measured ones are large, but 1 to 2 μB too high where those are about 2 μB or less. Plain r²SCAN also gives moments, small or large, to many metals that have no magnetic order."], "caution": "Some of these results are doubtful; see the notes after them.", "values": {"magnetic_order": "antiferromagnetic", "kind_of_order_is_decided_in_this_method": false, "net_moment_μB_per_formula_unit": 0.0, "site_moments_μB": {"Ti1": [0.84, -0.84], "Ti2": [0.66, -0.66], "Ti3": [0.33, -0.33], "Mn1": [2.2, -2.2], "Mn2": [1.16, -1.16]}, "list_of_orders": [{"order": "the ground state's order (spins opposed in all of the Mn1–Ti1 pairs at 2.61 Å, none of the Mn1–Mn1 pairs at 3.01 Å, none at 3.02 Å and all of the Mn2–Mn2 pairs at 6.83 Å)", "energy_meV_per_magnetic_atom": -1.2}, {"order": "spins opposed in all of the Mn1–Ti1 pairs at 2.61 Å, none of the Mn1–Mn1 pairs at 3.01 Å, none at 3.02 Å and none of the Mn2–Mn2 pairs at 6.83 Å", "energy_meV_per_magnetic_atom": 0}, {"order": "spins opposed in none of the Mn1–Mn1 pairs at 3.01 Å, all at 3.02 Å and all of the Mn2–Mn2 pairs at 6.83 Å (no moment on Ti)", "energy_meV_per_magnetic_atom": 39}]}, "structure": {"cell": {"a": 3.005, "c": 15.97}, "sites": [["Ti", "1a", 0, 0, 0], ["Ti", "2g", 0, 0, 0.1932], ["Ti", "2g", 0, 0, 0.3748], ["Nb", "1d", 0.5, 0.5, 0.5], ["Mn", "2h", 0.5, 0.5, 0.0949], ["Mn", "2h", 0.5, 0.5, 0.2857]], "relaxed_in": "r²SCAN", "starting_structure": "a calculated one from the Alexandria database"}, "ground_state": {"method": "r²SCAN", "program": "dft", "energy_above_hull_meV_per_atom": 19}, "notes_on_the_results": {"notes": ["By their coarse meshes of k-points, the list's energies can be several meV off.", "The magnetic order is undecided, since the lowest states are too close to rank with confidence. One of them has a net moment of 2.6 μB per formula unit, and the values are for another. Spins are parallel out to 6.78 Å, and opposed in all of the Mn2–Mn2 pairs at 6.84 Å and in none of the Mn1–Mn1 pairs at 7.37 Å.", "This is the lowest state found from 38 collinear starts. The list's distances and energies, per Mn, are from rougher runs with fewer k-points, on the structure relaxed from parallel spins. With the two compared states relaxed and with the full k-points, this state lies 1.1 meV per Mn below the state that parallel spins led to. Some spins of a parallel start turned over by themselves, so there is no relaxed parallel state to compare with. The list leaves out further states, from +87 up."]}}